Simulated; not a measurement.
{"formula": "La3Zn4Sn4", "space_group": "C2/m", "property": "Mössbauer parameters", "of": {"nucleus": "119Sn"}, "method": {"name": "r²SCAN", "program": "dft", "known_error": "In our tests its isomer shifts missed 27 measured ones by 0.12 mm/s on average, and its splittings were typically a quarter off, and too large for tin(II)."}, "notes": ["The parameters are for atoms at rest. Velocities are for the γ ray of 23.87 keV. The splitting has the sign of eQVzz, for the excited level's tabulated quadrupole moment Q of −132 mb (Stone, IAEA, INDC(NDS)-0833, 2021). A site's number counts its element's sites in the structure's order.", "The isomer shift is against CaSnO₃ or SnO₂, from the density at the nucleus by a straight line that is fitted to the measured shifts of 27 sites. How well it ranks similar crystals hasn't been tested.", "Spin–orbit coupling is left out, which can move the gradients at and beside Sn. In our tests it moved some heavy elements' by next to nothing, and Bi's in Bi₂Se₃ by over half."], "structure": {"cell": {"a": 27.044, "b": 4.539, "c": 4.546, "beta": 99.66}, "sites": [["La", "2a", 0, 0, 0], ["La", "4i", 0.3509, 0, 0.8354], ["Zn", "4i", 0.0954, 0, 0.4906], ["Zn", "4i", 0.2503, 0, 0.2783], ["Sn", "4i", 0.1923, 0, 0.72], ["Sn", "4i", 0.4472, 0, 0.3976]], "relaxed_in": "r²SCAN", "starting_structure": "a calculated one from the Alexandria database"}, "values": {"sites": {"Sn1": {"isomer_shift_mm_per_s": 1.78, "quadrupole_splitting_mm_per_s": -0.26, "Vzz_1e21_V_per_m2": 3.1, "asymmetry": 0.1, "Vzz_axis": "at 16° to its shortest bond (to Zn)"}, "Sn2": {"isomer_shift_mm_per_s": 1.82, "quadrupole_splitting_mm_per_s": -0.94, "Vzz_1e21_V_per_m2": 11.2, "asymmetry": 0.16, "Vzz_axis": "towards a neighbouring Sn"}}, "mean_isomer_shift_mm_per_s": 1.8}, "ground_state": {"method": "r²SCAN", "program": "dft", "energy_above_hull_meV_per_atom": 28, "magnetic_order": "none"}, "notes_on_the_results": {"notes": ["By Löwdin's projections, Sn1's valence shell holds 1.53 s and 3.65 p electrons, of which the p orbital along the axis of Vzz holds 1.23 electrons, and the two across it 1.21 each on average; Sn2's valence shell holds 1.43 s and 3.25 p electrons, of which the p orbital along the axis of Vzz holds 0.93 electrons, and the two across it 1.16 each on average. These counts move charge from anions to cations, so they compare only between sites with like neighbours, and to about 0.03 electron. In our tests such counts followed large changes of a gradient, but not always those of about 10%. In a few test crystals an s electron was worth about +3.6 mm/s of shift, and a p electron −0.4.", "The remaining notes are on the crystal's structure and ground state.", "The crystal's relaxation began in space group P-1 with 11 atoms in the primitive cell, and ended within 0.03 Å of the higher symmetry of space group C2/m."]}, "run_times": {"this_property": ["r²SCAN single point with electric field gradients, 2 runs (11 atoms): 29 s (384 k-points) and 51 s (784 k-points) on 16 vCPUs (AMD EPYC).", "r²SCAN single point (11 atoms, 384 k-points): 38 s on 16 vCPUs (AMD EPYC).", "Together these used 31 vCPU-minutes."]}}